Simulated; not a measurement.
{"formula": "Y2Rh3Ge5", "space_group": "Ibam", "property": "Bader charges", "method": {"name": "r²SCAN, with Bader's analysis of the density", "program": "our DFT code", "known_error": "In our tests on over 100 crystals, our DFT code's and VASP's mean charges of an element differed by 0.01 e in the median, and by about 0.3 e at most, in perchlorates, where our DFT code's match a calculation with all the electrons."}, "notes": ["Sites are numbered by element in the order of the structure's list, and are given only where an element's atoms differ by 0.05 e or more.", "A Bader charge is not an oxidation state: in a salt it's usually smaller, and in an alloy it also counts how the atoms share the space.", "Our own script averages the atoms' charges, and gives any maximum of the density on a bond between two like atoms of a non-metal or metalloid to those atoms.", "Electrons between the atoms, as in an electride, count as an atom's unless the density has a maximum there."], "caution": "The crystal's structure or ground state is in some doubt; see the notes after the results.", "values": {"mean_charges_e": {"Y": 1.75, "Rh": -0.9, "Ge": -0.16}, "charges_of_unlike_sites_e": {"Rh1": -0.65, "Rh2": -1.03, "Ge1": -0.07, "Ge2": -0.12, "Ge3": -0.23}, "mean_basin_volumes_Å3": {"Y": 15.5, "Rh": 19.7, "Ge": 17.4}}, "structure": {"cell": {"a": 10.056, "b": 11.852, "c": 5.95}, "sites": [["Y", "8j", 0.2289, 0.3657, 0], ["Rh", "4a", 0, 0, 0.25], ["Rh", "8j", 0.1069, 0.6419, 0], ["Ge", "4b", 0.5, 0, 0.25], ["Ge", "8g", 0, 0.2207, 0.25], ["Ge", "8j", 0.1629, 0.098, 0]], "relaxed_in": "r²SCAN", "starting_structure": "a calculated one from the Materials Project"}, "ground_state": {"method": "r²SCAN", "program": "our DFT code", "energy_above_hull_meV_per_atom": 0, "magnetic_order": "ferromagnetic", "kind_of_order_is_decided_in_this_method": false}, "notes_on_the_results": {"notes": ["The remaining notes are on the crystal's structure and ground state.", "The crystal's relaxation began in space group C2/c with 20 atoms in the primitive cell, and ended within 0.03 Å of the higher symmetry of space group Ibam.", "The magnetic order is undecided, since the lowest states are too close to rank with confidence. DFT often gives a metal weak moments that the real one lacks, so this one's may not be real."]}, "run_times": {"this_property": ["Our DFT code, r²SCAN single point with Bader charges (20 atoms, 288 k-points, spin-polarised): 3.9 min on 16 vCPUs (Intel Xeon)."]}}